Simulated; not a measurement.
{"formula": "BaPuV2O8", "space_group": "C2/m", "property": "refractive index and optical absorption", "method": {"name": "r²SCAN by independent particles, moved to HSE06's gap, without excitons, local fields, phonons or spin–orbit coupling", "program": "dft", "known_error": "We have no test on magnets, and in our tests on 54 other crystals with direct gaps over 1.2 eV, it missed the refractive index measured below the gap by 3% on average."}, "notes": ["Spin–orbit coupling, which is left out, splits a partly filled f shell, and may change the gap and this spectrum markedly.", "The onsets share the error of HSE06's gap. We have no test on such magnets, and in our tests on four magnetic dioxides of actinides HSE06 missed the measured gap by 0.3 eV on average.", "Coordinates of k are in the reciprocal axes of the conventional cell.", "The remaining notes are on the crystal's structure and ground state.", "A partly filled 5f shell has several states in r²SCAN, and a calculation can end in one that is up to 0.1 eV per atom above the lowest, with another gap and another ranking of the magnetic orders.", "r²SCAN puts the filled 5f levels of plutonium too high and the empty ones too low, so the real gap may be much wider than r²SCAN's, as it was by 1.5 to 2 eV in our tests of three dioxides.", "r²SCAN can choose the wrong magnetic order, or give one to a crystal that really has none."], "caution": "Some of these results are doubtful; see the notes after them.", "values": {"refractive_index_at_long_wavelengths": 1.9, "electronic_permittivity": 3.62, "refractive_index_at_589_nm": 1.95, "refractive_index_at_589_nm_by_polarisation": {"at 13° from a": 1.92, "along b": 1.93, "at 15° from c": 1.99}, "birefringence_at_long_wavelengths": 0.07, "birefringence_at_589_nm": 0.07, "abbe_number": 28, "onset_of_direct_absorption_at_1_per_μm_eV": 3.37, "onset_above_band_gap_eV": 0.1, "onset_of_direct_absorption_at_10_per_μm_eV": 5.12, "direct_absorption_at_589_nm_per_μm": 0, "efficiency_of_an_ideal_solar_cell_0.5_μm_thick_by_direct_absorption_percent": 1.0}, "structure": {"cell": {"a": 8.783, "b": 5.776, "c": 8.092, "beta": 92.5}, "sites": [["Ba", "2a", 0, 0, 0], ["Pu", "2c", 0, 0, 0.5], ["V", "4i", 0.3776, 0, 0.7299], ["O", "4i", 0.2435, 0, 0.5707], ["O", "4i", 0.3046, 0, 0.915], ["O", "8j", -0.0149, 0.249, 0.711]], "relaxed_in": "r²SCAN", "starting_structure": "a calculated one from the Open Quantum Materials Database"}, "ground_state": {"method": "r²SCAN", "program": "dft", "energy_above_hull_meV_per_atom": 26, "magnetic_order": "ferromagnetic", "kind_of_order_is_decided_in_this_method": false}, "notes_on_the_results": {"notes": ["Every transition is moved up by 2.05 eV, which makes the least direct gap 3.33 eV, as in HSE06. The band gap in HSE06 is 3.27 eV, and without phonons nothing is absorbed between the two.", "The transition across r²SCAN's least direct gap, at the zone-boundary point k = (0.5, 0.5, 0), is forbidden or nearly so: its Kane energy 2|p|²/m is under 0.01 eV. The first transition at that point whose mean Kane energy is 1 eV or more lies 3.03 eV higher.", "Some polarisation reaches 1 per μm at 3.35 eV, and at 5.00 eV all of them do, a spread of 1.65 eV. The first polarisation lies along b and the last at 18° from c, 90° apart. In between, the strongest absorption falls back to 0.02 per μm, at 3.53 eV.", "Up to 10 eV, the mean ε₂, smoothed by 0.1 eV, has peaks of 0.32 at 4.2 eV, 2.0 at 5.5 eV, 4.5 at 6.8 eV and 5.0 at 9.3 eV.", "The shift exceeds the gap that it corrects, so the strength of the absorption near the edge is uncertain. Where that absorption is strong, the index is uncertain too, even at long wavelengths. In a magnet one shift for all transitions is crude, and those within an ion's own shell, which colour many such crystals, are missing. With Pu, spin–orbit coupling could lower the edge by anything from almost nothing to about 1.2 eV, and no value from this spectrum is corrected for that. If p, d or f levels of Pu form a band edge, spin–orbit coupling mixes them, which can brighten a weak or forbidden transition, though not one that parity forbids, and can shrink the spread between polarisations. r²SCAN misplaces the f levels of Pu, so the transitions from or to them are unreliable.", "The remaining notes are on the crystal's structure and ground state.", "The ground state's moments on plutonium are the spins alone, without the orbital moments that spin–orbit coupling brings. The real moments on plutonium, and their order, may be quite different, or they may vanish.", "The magnetic order is undecided, since the lowest states are too close to rank with confidence."]}, "run_times": {"this_property": ["HSE06 single point with band energies, 2 runs (12 atoms, 48 k-points, bands at 5 k-points, spin-polarised): 3.7 to 5.2 min each on 16 vCPUs (Intel Xeon).", "PBEsol+U single point, 2 runs (12 atoms, 16 k-points, spin-polarised): 8 to 12 s each on 4 vCPUs (Intel Xeon).", "PBEsol+U search for the lowest filling of the orbitals (12 atoms, 16 k-points, spin-polarised, light settings): 30 s on 4 vCPUs (Intel Xeon).", "r²SCAN single point with independent-particle optics, 2 runs (12 atoms, 240 k-points, spin-polarised): 56 s (1 k-point for the optics, 44 empty bands) and 5.0 min (69 empty bands, k·p interpolation between the k-points) on 16 vCPUs (Intel Xeon).", "Together these used 4.0 vCPU-hours."]}}